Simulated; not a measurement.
{"formula": "Rb3Er(PO4)2", "space_group": "P-3m1", "property": "electronic permittivity and Born charges", "method": {"name": "HSE06 perturbation theory, with the ions held, on the structure from r²SCAN", "program": "our DFT code", "known_error": "In our tests of HSE06 on 19 crystals without moments, the electronic permittivity was typically 2% from the measured one, and at worst 35% too low, but no tested crystal had 4f in the core."}, "notes": ["The indices and the reflectance, at normal incidence, hold well below the gap and above the vibrations, and the polarisability is by Clausius and Mossotti's relation. A single permittivity is a mean over directions, and the single index and the reflectance follow from the mean electronic permittivity. The principal indices are listed lowest first, and the birefringence is their spread.", "Tensors have x along a and y in the plane of a and b, and a Born tensor is that of the atom at its site's listed position, with a row for each direction of the field. An element's sites are numbered in the structure's order.", "The structure's stability wasn't tested in HSE06.", "The remaining notes are on the crystal's structure and ground state.", "Er is calculated as trivalent, with its 4f electrons held in the core, so their moment and levels are left out. Its PAW file is pslibrary's, regenerated with an added f projector that was set by agreement with VASP.", "The gap in r²SCAN is usually too narrow, but the 4f levels that are left out, above all Pr's and Tb's, can really lie inside a wide gap, and make the real one narrower still."], "values": {"electronic_permittivity": 2.58, "refractive_index": 1.61, "principal_refractive_indices": [1.586, 1.616, 1.616], "birefringence": 0.03, "reflectance_below_the_gap": 0.054, "electronic_polarisability_Å3_per_formula_unit": 18.5, "electronic_permittivity_tensor": [[2.61, 0, 0], [0, 2.61, 0], [0, 0, 2.52]], "born_charges_e": [{"site": "Rb1", "mean": 1.29, "tensor": [[1.27, 0, 0], [0, 1.27, 0], [0, 0, 1.33]]}, {"site": "Rb2", "mean": 1.25, "tensor": [[1.24, 0, 0], [0, 1.24, 0], [0, 0, 1.27]]}, {"site": "Er", "mean": 4.09, "tensor": [[4.31, 0, 0], [0, 4.31, 0], [0, 0, 3.66]]}, {"site": "P", "mean": 3.58, "tensor": [[3.71, 0, 0], [0, 3.71, 0], [0, 0, 3.32]]}, {"site": "O1", "mean": -1.66, "tensor": [[-1.28, 0, 0], [0, -1.28, 0], [0, 0, -2.42]]}, {"site": "O2", "mean": -1.95, "tensor": [[-2.54, 0.68, -0.73], [0.68, -1.76, 0.42], [-0.6, 0.35, -1.56]]}]}, "structure": {"cell": {"a": 5.669, "c": 8.073}, "sites": [["Rb", "1a", 0, 0, 0], ["Rb", "2d", "1/3", "2/3", 0.2485], ["Er", "1b", 0, 0, 0.5], ["P", "2d", "1/3", "2/3", 0.7241], ["O", "2d", "1/3", "2/3", 0.9116], ["O", "6i", 0.1848, 0.8152, 0.6577]], "relaxed_in": "r²SCAN", "starting_structure": "a calculated one from the Open Quantum Materials Database"}, "ground_state": {"method": "r²SCAN", "program": "our DFT code", "energy_above_hull_meV_per_atom": 0, "magnetic_order_without_4f_moments": "none"}, "run_times": {"this_property": ["Our DFT code, HSE06 single point (14 atoms, 18 k-points): 27 s on 16 vCPUs (Intel Xeon).", "Our DFT code, HSE06 DFPT permittivity and Born charges with their ground state (14 atoms, 18 k-points): 84 s on 16 vCPUs (AMD EPYC).", "Together these used 30 vCPU-minutes."]}}